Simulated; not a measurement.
{"formula": "Mg2C3", "space_group": "C2/m", "property": "barrier to an ion's migration", "of": {"ion": "Mg", "charge": 2, "mechanism": "interstitial", "path": "the easiest that leads in all three directions"}, "method": {"name": "r²SCAN in a supercell, on paths from nudged elastic bands in the learned potential PET-MAD", "program": "The DFT code, with UPET 0.3.1 and ASE 3.30 for the paths", "known_error": "For insulators' own interstitials we have compared only four barriers with measurements, and plain r²SCAN was 0.2 to 0.4 eV too low for F in three fluorites, and 0.06 for Ag in AgBr."}, "notes": ["The barrier is the least energy, above the lowest form of one isolated interstitial, at which the hops that were found join into one network in three directions. The energy to make the interstitial, its binding to other defects, and zero-point motion are left out.", "The supercell has 60 atoms and repeats every 9.0 Å, with the crystal's lattice held. The interstitial is made by adding Mg²⁺, against a uniform background charge, so no polaron goes with it.", "The potential's own figures and the hops' lengths come from structures that the learned potential PET-MAD relaxed and DFT didn't. The potential was trained on r²SCAN, and has no notion of charge.", "The limiting hop is that of DFT's path, and needn't be the one that sets the potential's own barrier.", "The search follows a limited number of forms and hops, and can miss a lower path.", "Fixed settings of the search for hops, unless a run says otherwise: BFGS relaxes the defect's forms to 0.015 eV/Å or for 150 steps, whichever comes first. Each hop is first relaxed halfway along, in up to 5 of the roomiest ways past the atoms in between. Only hops that may bear on a barrier, and a few more, get a band, by one of those ways. Another way gets one only if its middle lies below that band's top, so a lower way can be missed. A band starts with 5 to 9 images between its ends, and has springs of 1 eV/Å² and the improved tangent. FIRE moves it to 0.3 eV/Å or for 25 steps, and then, with its top image climbing and looser limits for the others, to 0.04 eV/Å or for 80 steps. A band that passes a resting place is split there. A top image that hasn't settled is then moved on its own, by BFGS. A hop is given up if its ends relax to other places, if over 0.12 eV/Å is left on its top image, or if an atom jumps over 2.2 Å between images. In a larger cell BFGS relaxes each form and saddle to 0.01 eV/Å or for 110 steps, with a saddle kept from moving along its unstable mode, or along its band if none is found. It counts as lost there if its fastest atom's distance to one of its 4 nearest neighbours changes by over 0.3 Å. Any band still running 120 minutes into the search is stopped, and so is any relaxation at 180 minutes.", "Fixed settings of the denser bands in PET-MAD: up to 12 hops that still have no saddle, and may decide the easiest path or the barrier that was asked for, get such bands from two starts, and keep the lower. Those have 7 to 35 images between their ends, whatever number the run has set, and springs of 5 eV/Å². FIRE moves them whole for up to 250 steps, and only then do their top images climb, by BFGS. They are given up 220 minutes into the search, and in this potential the search's other two limits on time are 180 minutes longer than usual.", "Fixed settings of DFT's correction of a hop: it takes up to 10 quasi-Newton steps, which start from the potential's force constants and move no atom over 0.2 Å. They end once the next is predicted to change the energy by under 0.02 eV, or 0.06 after the last that is allowed, and that change is added. A saddle whose first forces reach 0.15 eV/Å (rms) is also tested by a step off it, if any step is left.", "The remaining notes are on the crystal's structure and ground state.", "The gap in r²SCAN is typically 20 to 30% too narrow, by our tests."], "caution": "Some of these results are doubtful; see the notes after them.", "values": {"barrier_in_all_three_directions_eV": 0.63, "hops_calculated_in_DFT": [{"between": "form A and form B", "atoms_move_by_Å": [1.78, 1.77], "saddle_above_the_lowest_form_eV": 0.48}, {"between": "form A and form A", "atoms_move_by_Å": [2.12, 1.77], "saddle_above_the_lowest_form_eV": 0.63}, {"between": "form A and form B", "atoms_move_by_Å": [2.12, 1.78], "saddle_above_the_lowest_form_eV": 0.73}], "energy_above_the_lowest_form_eV": {"form A": 0.0, "form B": 0.43}, "neighbours_of_the_ion_that_moves_farthest": {"at_the_limiting_saddle": "3 C at 2.02 to 2.09 Å, 1 more C at 2.47 Å and 4 Mg at 2.50 to 2.57 Å", "nearest_other_atom_there": "C at 2.62 Å", "nearest_C_there_had_they_not_moved": "1.82 to 2.13 Å"}, "by_the_learned_potential_alone": {"barrier_in_all_three_directions_without_size_correction_eV": null, "energies_along_the_limiting_hop_without_size_correction_eV": [0.0, 0.11, 0.52, 0.77, 0.55, 0.17, 0.0], "limiting_hop_bows_by_Å": 0.2}}, "structure": {"cell": {"a": 4.773, "b": 4.678, "c": 5.012, "beta": 104.31}, "sites": [["Mg", "4i", 0.3083, 0, 0.6984], ["C", "2a", 0, 0, 0], ["C", "4i", 0.1957, 0, 0.2386]], "relaxed_in": "r²SCAN", "starting_structure": "a calculated one from the Materials Cloud three-dimensional crystals database, as copied in the data set Massive Atomic Diversity"}, "ground_state": {"method": "r²SCAN", "program": "dft", "energy_above_hull_meV_per_atom": 112, "magnetic_order": "none"}, "notes_on_the_results": {"notes": ["As the potential relaxes it in this supercell, without DFT, the interstitial can rest in several forms. Form A is at (0.50, 0.32, 0.50), with 4 C at 2.11 to 2.16 Å and 4 Mg at 2.49 Å. Form B, which is 0.28 eV higher, is at (0.00, 0.32, 0.00), with 5 C at 1.97 to 2.14 Å, 2 more C at 2.39 Å and 2 Mg at 2.41 Å.", "The barrier isn't corrected for the strain between the defect and its periodic copies, which is often worth 0.1 eV. The potential's correction, from a cell of 300 atoms (15.0 Å), wasn't applied, since its energies shift there against each other by up to 0.21 eV, which is more than strain would explain, so the cell's size may matter more than usual. With the larger cell's energies, the potential's own barrier would go from 0.69 to 0.48 eV. No elastic band was run there, and its forms and saddles were only relaxed again, so one of them may have turned into another. By a sum over point charges, the charge's interaction with its copies makes the barrier too high by about 0.5 eV divided by the static permittivity, which wasn't calculated.", "On the potential's interstitial and saddle, r²SCAN found forces of 0.14 eV/Å (rms). Relaxing them in r²SCAN moved atoms by up to 0.16 Å. That took 1 step for the interstitial and 1 step for the saddle.", "Of 20 candidate hops, the potential has a finished band for 16. The search dropped 1 of the 20 beforehand, for lying over about 5 eV halfway or for sliding to another resting place. With no correction for the cell's size, it has the limiting hop's top at 0.77 eV. The lowest hops that this calculation left to the potential are one from form A to form A, of 1.67 Å along b, with its top at 0.27 eV; one from form A to form B, in which 2 atoms move together, by 2.78 and 1.77 Å, at 1.18 eV. Those with no finished band include one from form B to form B, of 1.73 Å along b, whose roughly relaxed middle lies at 0.42 eV.", "The easiest path, which crosses the crystal along [101], takes 0.44 eV with a size correction, by a calculation that rests partly on structures which only the potential relaxed.", "The potential's own barrier has no value, since the top of a hop that may decide the barrier changes from 0.68 to 0.48 eV between supercells of 60 and 300 atoms. Taken as they stand, its energies give 0.69 eV in this supercell.", "In the supercell the potential has 0.30 eV for the saddle that limits its own easiest path, and on the same structures, with no atom moved, a second potential, PET-OMat, has 0.31 eV.", "The remaining notes are on the crystal's structure and ground state.", "Another structure of this formula, one from the Materials Project in space group Pnnm, lies 53 meV per atom below the crystal."]}, "run_times": {"this_property": ["The learned potential PET-MAD, relaxations and nudged elastic bands for an interstitial's hops, then single points of the smaller cell in PET-OMat (61 atoms, at least 16 paths, minima and saddles relaxed again with 301 atoms): 65 min on 16 vCPUs (AMD EPYC).", "The learned potential PET-MAD, finite-difference Hessian to precondition DFT's steps, 5 runs (61 atoms): 30 to 38 s each on 4 vCPUs (Intel Xeon), summing to 2.8 min.", "r²SCAN single point, 11 runs (61 atoms, 1 k-point, charged cell): 9 to 13 s each on 4 vCPUs (AMD EPYC), summing to 2.0 min.", "Together these used 18 vCPU-hours."]}}